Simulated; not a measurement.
{"formula": "Mn2FeCr3O8", "space_group": "R-3m", "property": "lattice thermal conductivity", "of": {"temperature_K": 600}, "method": {"name": "the phonons' Boltzmann equation with three-phonon, four-phonon and isotope scattering but none by spins, and wave-like tunnelling between branches, on forces from r²SCAN+U", "program": "The DFT code, phono3py 4.13 and FourPhonon 1.3, with our own scripts for the force constants", "known_error": "In our test of r²SCAN near 300 K on 44 crystals that are bonded in three dimensions, it lay typically 13% above single crystals' measured values and 50% above polycrystals', and one in ten was off by a factor of 2. None of those was a metal or a magnet, or held hydrogen."}, "notes": ["The conductivity is a mean over directions, for the perfect lattice as it is at 0 K, whether or not that survives to this temperature.", "The force constants were fitted to the forces in 46 randomly displaced supercells, with Born charges found by perturbation theory with PBEsol+U, on the crystal as relaxed in that, with a U of 2.8 eV on Cr, 3.5 eV on Fe and 3.9 eV on Mn.", "The strongest bonds set the cubic forces' share, which says little of a loosely held atom.", "The carriers' medians are weighted by the heat that each mode carries, and that of the free path needn't be the product of the other two. These medians follow whichever modes still carry the heat, so more scattering can raise them.", "Branches are counted from the lowest at each wavevector.", "The phonons' mesh has 729 wavevectors, and a listed mode's share of the heat is that of all its equivalent wavevectors together. The modes nearest Γ also stand for the longer waves that the mesh misses, so their shares, and those of the lowest frequencies, depend on the mesh.", "Tunnelling between branches is in the conductivity, and is left out of the shares of the heat and of the medians.", "The crystal is taken as perfectly ordered, and any mixing of its elements on one kind of site, as in a solid solution, would usually lower the conductivity, and greatly if their masses differ widely.", "An element's sites are numbered in the order in which the structure lists them.", "The heat capacity and the diffusivity too are the vibrations' alone.", "Wavevectors q are in the reciprocal axes of the conventional cell.", "The remaining notes are on the crystal's structure and ground state.", "In our tests on oxides, the gap in r²SCAN with a U missed measured ones by 0.5 eV on average, and was about as often too wide as too narrow.", "r²SCAN+U can choose the wrong magnetic order, or give one to a crystal that really has none."], "caution": "The crystal's structure or ground state is in some doubt; see the notes after the results.", "structure": {"cell": {"a": 5.985, "c": 14.698}, "sites": [["Mn", "6c", 0, 0, 0.376], ["Fe", "3a", 0, 0, 0], ["Cr", "9d", 0.5, 0, 0.5], ["O", "6c", 0, 0, 0.2364], ["O", "18h", 0.1497, 0.8503, 0.0891]], "relaxed_in": "r²SCAN+U (U = 1.7 eV on Mn, 2.5 eV on Fe and 1 eV on Cr)", "starting_structure": "a calculated one from the Materials Project"}, "values": {"conductivity_W_per_m_K": 11, "conductivity_by_axis_W_per_m_K": {"a": 11, "b": 11, "c": 11}, "isotopically_pure_conductivity_W_per_m_K": 11, "conductivity_in_100_nm_grains_W_per_m_K": 6.8, "conductivity_by_axis_within_one_100_nm_grain_W_per_m_K": {"a": 7.0, "b": 7.0, "c": 6.5}, "frequency_below_which_heat_is_carried_in_100_nm_grains_cm-1": {"50%": 99, "90%": 266}, "percent_of_heat_by_the_lowest_three_branches_in_100_nm_grains": 72, "lattice_thermal_diffusivity_mm2_per_s": 3.2, "isochoric_heat_capacity_MJ_per_m3_K": 3.53, "heat_carriers": {"median_free_path_nm": 58, "median_speed_km_per_s": 3.6, "median_lifetime_ps": 15, "percent_of_heat_capacity_that_carries_half_the_heat": 0.64}, "frequency_below_which_heat_is_carried_cm-1": {"50%": 77, "90%": 229}, "percent_of_heat_by_frequency_cm-1": {"0 to 50": 21, "50 to 100": 46, "100 to 150": 17, "150 to 200": 3, "200 to 250": 5, "250 to 300": 3, "over 300": 4}, "percent_of_heat_by_branch": {"1": 24, "2": 34, "3": 25, "4": 1, "5": 1, "6": 1, "7 to 42": 14}, "modes_that_carry_the_most_heat": [{"branch": 3, "at": "q = (1/9, 0, 0)", "equivalent_wavevectors": 6, "frequency_cm-1": 54, "speed_km_per_s": 7.5, "lifetime_ps": 33, "percent_of_heat": 6.5}, {"branch": 2, "at": "q = (1/9, 0, 0)", "equivalent_wavevectors": 6, "frequency_cm-1": 27, "speed_km_per_s": 3.8, "lifetime_ps": 87, "percent_of_heat": 4.5}, {"branch": 1, "at": "q = (1/9, 0, 0)", "equivalent_wavevectors": 6, "frequency_cm-1": 25, "speed_km_per_s": 3.6, "lifetime_ps": 72, "percent_of_heat": 3.4}, {"branch": 2, "at": "q = (1/9, 0, 1/3)", "equivalent_wavevectors": 6, "frequency_cm-1": 42, "speed_km_per_s": 4.1, "lifetime_ps": 58, "percent_of_heat": 3.2}, {"branch": 3, "at": "q = (1/9, 0, 1/3)", "equivalent_wavevectors": 6, "frequency_cm-1": 78, "speed_km_per_s": 7.2, "lifetime_ps": 18, "percent_of_heat": 3.0}, {"branch": 3, "at": "q = (0, 0, 1/3)", "equivalent_wavevectors": 2, "frequency_cm-1": 58, "speed_km_per_s": 7.5, "lifetime_ps": 36, "percent_of_heat": 2.9}, {"branch": 1, "at": "q = (0, 1/9, 1/3)", "equivalent_wavevectors": 6, "frequency_cm-1": 42, "speed_km_per_s": 4.0, "lifetime_ps": 53, "percent_of_heat": 2.8}, {"branch": 3, "at": "q = (0, 1/9, 1/3)", "equivalent_wavevectors": 6, "frequency_cm-1": 73, "speed_km_per_s": 7.0, "lifetime_ps": 15, "percent_of_heat": 2.4}], "heat_capacity_weighted_anharmonic_linewidth_percent_of_frequency": 1.9, "cubic_forces_at_classical_thermal_displacements_percent_of_harmonic": 21, "four_phonon_percent_of_heat_carrying_phonons_scattering": 10, "tunnelling_percent_of_conductivity": 4}, "ground_state": {"method": "r²SCAN+U", "program": "dft", "energy_above_hull_meV_per_atom": 3, "magnetic_order": "antiferromagnetic"}, "notes_on_the_results": {"notes": ["The forces are those of the antiferromagnetic state that was calculated, at 0 K. Its spins then have less symmetry than the crystal, so the fit averages the force constants over their domains, and misses the harmonic forces by 3.9%. Heat that the spins carry is left out, and so is their scattering of phonons. That scattering would lower the lattice's part, above all where the spins are disordered. In our test at 300 K, MnF₂, MnO and MnTe, and NiO and Fe₂O₃ with a U, came out at 0.7 to 1.4 times their measured conductivities, but Cr₂O₃ at 3.4 times.", "The conductivity would be 11% higher without four-phonon scattering, and unchanged in the relaxation-time approximation.", "Our own correction for the longest sound waves, which phono3py's mesh samples poorly, gives 14% of the conductivity.", "The grains' walls are taken to scatter every phonon. The conductivity in grains includes 0.49 W/(m K) of tunnelling, which was calculated again with the walls' scattering added to the modes' widths. The values by axis within one grain include tunnelling.", "Tunnelling isn't calculated again for the mean values without four-phonon scattering and with one isotope of each element, but is held at 0.50 W/(m K).", "By the fitted force constants, the lowest optical mode at Γ is 168 cm⁻¹, with 52% of its kinetic energy on Fe, 34% on Cr and 13% on O; and the lowest mode of the waves that double the cell, at q = (0, 0, 3/2), is 91 cm⁻¹, moving the atoms mostly perpendicular to c, with 49% of its kinetic energy on Cr, 29% on O (20% on O2) and 22% on Mn. A mode can be low because its atoms are heavy, so these shares needn't show which atom is held most loosely.", "A separate calculation of its harmonic spectrum, by frozen waves, found no imaginary mode at its own wavevectors.", "The remaining notes are on the crystal's structure and ground state.", "In rougher runs, whose k-points may differ, another magnetic order lies only 2.1 meV per Mn or Fe or Cr atom above the one that is given, and has a gap in r²SCAN+U that is about 0.3 eV narrower.", "In its magnetic order, a distortion strains the crystal by up to 0.4% and shifts atoms by up to 0.02 Å, which is averaged out in the structure that is given."]}, "run_times": {"this_property": ["Drawing of randomly displaced supercells: 2 s on 4 vCPUs (AMD EPYC).", "r²SCAN+U single point, 27 runs (spin-polarised): from 15 s (84 atoms, 2 k-points) to 2.1 min (140 atoms, 4 k-points) on 16 vCPUs, summing to 28 min.", "r²SCAN+U single point, 5 runs (spin-polarised): from 4 s (140 atoms, 2 k-points) to 6 s (140 atoms, 6 k-points) on one H100 GPU, summing to 25 s.", "r²SCAN+U single point, 18 runs (spin-polarised): from 33 s (84 atoms, 2 k-points) to 6.7 min (140 atoms, 6 k-points) on 4 vCPUs, summing to 36 min.", "PBEsol+U single point, 2 runs (28 atoms, spin-polarised): 20 s (32 k-points) and 1.7 min (147 k-points) on 4 vCPUs.", "PBEsol+U relaxation (28 atoms, 32 k-points, spin-polarised, 5 steps): 32 s on 4 vCPUs (AMD EPYC 9R45).", "PBEsol+U single point with band energies (28 atoms, 147 k-points, bands at 87 k-points, spin-polarised): 68 s on 16 vCPUs (AMD EPYC).", "PBEsol+U single point with band energies, 2 runs (28 atoms, 147 k-points, spin-polarised): 65 s (bands at 11 k-points) and 91 s (bands at 15 k-points) on 4 vCPUs (AMD EPYC).", "PBEsol+U DFPT permittivity and Born charges with their ground state (28 atoms, 63 k-points, further k-points of its own for the field's response, spin-polarised): 91 s on 16 vCPUs (AMD EPYC).", "phono3py and FourPhonon, phonon Boltzmann transport with three-phonon scattering and randomly sampled four-phonon processes, after a fit of force constants to given forces (14 atoms, 729 three-phonon q-points): 5.5 min on 16 vCPUs (AMD EPYC).", "Together these used 12 vCPU-hours and 25 s of an H100."]}}